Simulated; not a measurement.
{"formula": "Cd2UF8", "space_group": "I-42m", "property": "band gap", "method": {"name": "HSE06, without phonons or spin–orbit coupling", "program": "dft", "known_error": "We have no test on such magnets, and in our tests on four magnetic dioxides of actinides HSE06 missed the measured gap by 0.3 eV on average."}, "notes": ["The least direct gap is taken within one spin.", "Spin–orbit coupling, which is left out, splits a partly filled f shell, and may change this gap markedly.", "Coordinates of k are in the reciprocal axes of the conventional cell.", "The remaining notes are on the crystal's structure and ground state.", "The ground state's moments on uranium are the spins alone, without the orbital moments that spin–orbit coupling brings. The real moments on uranium, and their order, may be quite different, or they may vanish.", "r²SCAN+U can choose the wrong magnetic order, or give one to a crystal that really has none."], "caution": "The crystal's structure or ground state is in some doubt; see the notes after the results.", "structure": {"cell": {"a": 5.287, "c": 11.604}, "sites": [["Cd", "4e", 0, 0, 0.3202], ["U", "2a", 0, 0, 0], ["F", "8i", 0.1896, 0.1896, 0.17], ["F", "8i", 0.2236, 0.2236, 0.44]], "relaxed_in": "r²SCAN+U (U = 1 eV on uranium)", "starting_structure": "a calculated one, made by putting other elements into a structure from the Materials Project or the Crystallography Open Database and relaxing it with the learned potential PET-OMat"}, "values": {"band_gap_eV": 3.31, "gap_type": "indirect", "valence_top_at": "zone-boundary point k = (0, 0, 1)", "conduction_bottom_at": "Γ", "least_direct_gap_eV": 3.36, "least_direct_gap_at": "Γ", "band_gap_with_spin_orbit_eV": null, "sizes_of_the_largest_moments_within_atomic_spheres_μB": {"U": 1.66}}, "ground_state": {"method": "r²SCAN+U", "program": "dft", "energy_above_hull_meV_per_atom": 33, "band_gap_eV": 1.79, "band_gap_with_spin_orbit_eV": 1.57, "magnetic_order": "ferromagnetic", "kind_of_order_is_decided_in_this_method": false}, "notes_on_the_results": {"notes": ["Both edges belong to the majority spin.", "HSE06 with spin–orbit coupling isn't set up here for magnets. The change that the coupling makes in r²SCAN+U would leave a gap of 3.09 eV, but what it does to this partly filled shell there needn't hold in HSE06.", "The remaining notes are on the crystal's structure and ground state.", "The magnetic order is undecided, since the lowest states are too close to rank with confidence.", "An order of the f orbitals shifts atoms by up to 0.01 Å, which is averaged out in the structure that is given."]}, "run_times": {"this_property": ["HSE06 single point with band energies, 2 runs (11 atoms, 45 k-points, bands at 10 k-points, spin-polarised): 2.8 to 6.2 min each on 16 vCPUs.", "PBEsol+U single point, 3 runs (11 atoms, 16 k-points, spin-polarised): 9 to 39 s each on 4 vCPUs (Intel Xeon), summing to 67 s.", "PBEsol+U search for the lowest filling of the orbitals (11 atoms, 16 k-points, spin-polarised, light settings): 73 s on 4 vCPUs (Intel Xeon).", "Together these used 2.6 vCPU-hours."]}}